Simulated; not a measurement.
{"material": "amorphous Hf₆₀Y₄₀ oxynitride with 42% N", "family": "amorphous high-κ oxides", "design": {"base": "Hf", "second": "Y", "second_percent": 40, "third": null, "third_percent": 0, "fourth": null, "fourth_percent": 0, "nitrogen": 42}, "nominal_atomic_percent": {"Hf": 24.12, "N": 25.12, "O": 34.68, "Y": 16.08}, "method": "One cell of this glass, which learned potentials quenched from the melt and DFT then relaxed. One cell's values scatter about the glass's. Springs kept the hot anions from pairing. So fast a quench leaves more disorder than a real glass has, and the composition may really crystallise or unmix. VASP then calculated the cells in r²SCAN+rVV10 at one k-point, without spin. A cell counts as relaxed if no force is over 0.15 eV/Å. A learned potential proposes how the ions follow a strain or a field, and directions in which it slides are pinned. That can leave one cell's modulus a fifth too high. The moduli are Voigt's averages, an upper bound. Neighbours are counted within 1.32 times the cation's usual distance to its three nearest anions, and their means are over the cations. The mean bond length averages each kind of bond's median. The formation energy is from the elements' crystals and molecules, whose runs had their own cutoff and k-meshes, with no correction. The electrons' responses are plain r²SCAN's. The spectrum is of independent electrons on a finer mesh, with the empty bands raised by HSE06's shift. Tauc's line is fitted where α is 30,000 to 200,000 per cm, and no gap is given where it ends well below the cells' lowest transitions. The index is at 633 nm, from ε∞ in a finite field, with that spectrum's dispersion.", "check_against_measurements": {"summary": "Against measurements on dense films and bulk glasses of oxides and oxynitrides, this method's mean error, and its root-mean-square error in a change, were: density 1% low and 5% (45 cases); Young's modulus 18% low and 21% (29 cases); index 1% high and 3% (34 cases); dielectric constant κ 3% low and 37% (76 cases); Tauc gap 13% low and 23% (31 cases, and 1 with no value). Over amorphous materials of all sorts, they were 1% high and 2% for 50 bond lengths, and 1% high and 13% for 53 coordination numbers. No formation energy or thermal conductivity was compared.", "properties": {"density": {"bar": "met", "least_change_taken_as_resolved": "12%"}, "Young's modulus": {"bar": "missed, with an error in a change of 21% (23% among films), against a bar of 11% and 64% for predicting no change", "least_change_taken_as_resolved": "26%"}, "refractive index": {"bar": "missed, with an error in a change of 4.1% among films, against a bar of 3.5% and 19% for predicting no change", "least_change_taken_as_resolved": "7%"}, "dielectric constant κ": {"bar": "missed, with an error in a change of 37% (45% among films), against a bar of 15% and 90% for predicting no change", "least_change_taken_as_resolved": "57%"}, "Tauc gap": {"bar": "missed, with an error in a change of 23%, against a bar of 9% and 39% for predicting no change", "least_change_taken_as_resolved": "26%"}, "mean bond length": {"bar": "missed, with an error in a change of 2.7% among films, against a bar of 2% and 22% for predicting no change", "least_change_taken_as_resolved": "4%"}, "mean coordination number": {"bar": "missed, with an error in a change of 13% (15% among films), against a bar of 10% and 69% for predicting no change", "least_change_taken_as_resolved": "17%"}}}, "atoms_in_the_cell": {"Hf": 23, "N": 24, "O": 34, "Y": 16}, "density_g_per_cm3": 7.78, "youngs_modulus_gpa": 111.06, "mean_coordination": 5.641, "mean_bond_length_angstrom": 2.198, "formation_energy_ev_per_atom": -2.883, "static_dielectric_constant": 24.65, "refractive_index": 2.324, "tauc_gap_ev": 3.379, "bulk_modulus_gpa": 112.893, "shear_modulus_gpa": 41.563, "electronic_dielectric_constant": 5.092, "hse06_gap_between_levels_at_gamma_ev": 3.575, "failures": [], "structure_from_the_learned_potential": {"cubic_cell_side_angstrom": 11.134, "positions_angstrom": {"Hf": [[4.957, 9.747, 5.694], [10.757, 1.191, 0.04], [7.488, 4.302, 7.564], [10.246, 9.863, 2.134], [4.435, 7.828, 0.975], [10.115, 9.084, 9.65], [8.251, 1.862, 2.771], [8.695, 6.098, 9.834], [2.143, 0.357, 1.72], [2.874, 1.299, 4.817], [6.116, 1.462, 5.582], [1.437, 4.831, 4.127], [5.281, 6.368, 8.979], [8.923, 10.018, 5.036], [4.879, 4.407, 4.555], [6.633, 10.343, 3.058], [2.101, 9.585, 10.654], [1.696, 0.987, 8.54], [9.805, 4.338, 1.753], [3.351, 7.177, 6.353], [10.007, 7.455, 3.955], [4.793, 9.996, 8.697], [0.792, 6.599, 0.85]], "N": [[3.757, 5.753, 7.856], [8.966, 4.325, 8.943], [4.386, 2.712, 5.56], [5.004, 0.166, 4.144], [1.525, 3.003, 4.926], [6.874, 0.684, 1.732], [8.933, 6.08, 2.963], [5.175, 0.1, 7.039], [8.477, 9.114, 3.099], [1.581, 0.142, 3.634], [5.092, 8.275, 7.425], [9.735, 3.165, 3.556], [10.999, 3.042, 0.656], [0.528, 10.492, 0.662], [7.904, 0.563, 4.406], [10.841, 9.533, 4.248], [9.692, 7.418, 8.648], [3.093, 8.92, 5.226], [0.988, 7.962, 10.447], [3.18, 9.798, 1.346], [3.178, 5.535, 5.022], [10.041, 5.838, 0.234], [1.855, 0.754, 6.549], [8.346, 9.94, 8.746]], "O": [[0.342, 10.327, 8.716], [0.082, 7.913, 2.279], [5.736, 6.662, 2.016], [2.987, 2.078, 2.431], [6.395, 4.984, 5.707], [1.909, 1.394, 10.953], [9.128, 9.115, 0.378], [7.165, 6.324, 8.115], [9.844, 0.717, 2.075], [9.04, 4.761, 6.274], [6.904, 9.282, 5.344], [1.611, 5.119, 10.71], [5.928, 4.302, 9.064], [3.036, 2.521, 8.647], [0.942, 4.899, 7.941], [4.089, 8.514, 10.121], [6.143, 9.159, 1.339], [8.923, 0.975, 10.416], [2.921, 10.564, 9.017], [6.625, 2.858, 3.926], [2.707, 7.195, 1.831], [1.56, 7.639, 7.2], [7.248, 2.235, 7.252], [0.218, 6.222, 4.882], [4.336, 6.102, 10.8], [1.004, 4.921, 2.203], [4.72, 4.185, 2.577], [10.059, 0.14, 6.281], [4.661, 2.921, 0.201], [9.27, 7.933, 5.84], [7.867, 3.642, 1.519], [5.662, 0.2, 9.897], [11.044, 1.85, 9.069], [6.973, 6.567, 10.768]], "Y": [[2.703, 3.85, 6.925], [7.406, 10.629, 10.972], [7.762, 7.511, 1.59], [10.531, 6.167, 6.982], [8.146, 4.593, 4.374], [9.051, 0.886, 8.172], [2.092, 6.489, 9.122], [0.954, 9.812, 6.341], [5.134, 2.025, 2.248], [7.651, 8.285, 7.361], [5.86, 4.829, 0.743], [2.043, 8.851, 3.253], [10.949, 1.503, 4.553], [10.995, 4.005, 9.72], [2.351, 3.432, 0.769], [5.088, 2.274, 9.305]]}}, "structure_relaxed_by_dft": {"cubic_cell_side_angstrom": 11.1, "positions_angstrom": {"Hf": [[4.968, 9.751, 5.584], [10.71, 1.039, 0.081], [7.385, 4.284, 7.626], [10.507, 10.201, 2.712], [4.478, 7.68, 1.012], [9.717, 9.287, 9.148], [8.171, 1.974, 2.678], [8.768, 6.265, 9.695], [2.152, 0.134, 1.739], [2.489, 1.491, 4.718], [5.927, 1.478, 5.604], [1.838, 5.044, 3.921], [5.417, 6.678, 9.06], [8.826, 10.591, 5.691], [4.853, 4.398, 4.349], [6.869, 10.238, 3.167], [1.819, 9.65, 10.531], [1.673, 0.983, 8.543], [9.818, 4.366, 1.703], [3.468, 7.182, 6.485], [9.897, 7.565, 3.908], [4.958, 10.007, 8.626], [0.753, 6.648, 0.935]], "N": [[3.945, 5.784, 7.955], [8.925, 4.335, 8.948], [4.243, 2.693, 5.32], [5.069, 0.106, 4.097], [1.468, 3.309, 4.925], [6.813, 0.605, 1.717], [9.015, 6.117, 2.78], [5.152, 0.131, 6.936], [8.692, 9.129, 2.788], [1.383, 10.829, 3.605], [5.213, 8.298, 7.354], [9.481, 3.335, 3.518], [11.01, 2.936, 0.664], [0.411, 10.355, 0.865], [7.79, 0.831, 4.456], [10.378, 9.475, 4.98], [9.708, 7.473, 8.256], [3.125, 8.905, 5.307], [1.318, 7.806, 10.486], [3.198, 9.596, 1.2], [3.391, 5.621, 5.181], [10.077, 5.877, 0.129], [1.736, 0.824, 6.528], [8.443, 10.043, 7.712]], "O": [[0.484, 10.232, 8.867], [0.24, 8.105, 2.44], [5.745, 6.311, 1.994], [2.849, 1.81, 2.576], [6.367, 4.787, 5.729], [1.833, 1.073, 10.897], [8.524, 8.52, 10.605], [7.166, 6.288, 8.075], [9.688, 0.794, 1.971], [9.199, 4.233, 6.261], [6.987, 9.298, 5.156], [1.618, 5.032, 10.819], [5.992, 4.186, 9.236], [3.004, 2.515, 8.634], [1.002, 4.776, 7.919], [5.286, 8.601, 10.153], [6.097, 8.938, 1.7], [9.047, 0.15, 10.27], [3.077, 10.504, 9.017], [6.35, 3.223, 3.332], [2.795, 6.953, 2.0], [1.638, 7.539, 7.272], [6.924, 2.281, 7.366], [0.5, 6.482, 4.683], [4.232, 6.251, 10.703], [0.778, 4.954, 2.205], [3.499, 4.275, 2.805], [9.756, 1.021, 6.558], [4.572, 2.858, 0.356], [8.891, 6.804, 5.508], [7.976, 3.545, 1.166], [6.05, 0.315, 9.627], [10.934, 1.805, 9.108], [6.97, 6.324, 10.672]], "Y": [[2.848, 3.926, 6.91], [7.133, 10.29, 0.015], [7.799, 7.399, 1.462], [10.739, 6.137, 6.784], [8.14, 4.905, 4.423], [8.701, 1.248, 8.401], [2.207, 6.275, 9.211], [1.163, 9.716, 6.269], [5.027, 1.771, 2.297], [7.676, 7.989, 6.873], [6.036, 4.607, 0.562], [2.253, 8.584, 3.286], [10.432, 2.683, 5.377], [10.973, 3.973, 9.735], [2.234, 3.433, 1.024], [5.029, 2.273, 9.355]]}}, "run_times": ["melt and quench on the learned potential PET-MAD-S 1.6 (with VASP's single points, to correct its pressure), 6 runs (97 to 102 atoms): 9,296 to 11,703 s each on 4 vCPUs (AMD EPYC).", "r²SCAN+rVV10 relaxation in VASP, 6 runs (97 to 102 atoms): 612 to 9,118 s each on 16 vCPUs (AMD EPYC).", "r²SCAN response to a field in VASP, 4 runs (97 to 102 atoms): 1,287 to 2,889 s each on 16 vCPUs (AMD EPYC, Intel Xeon).", "r²SCAN+rVV10 force constants in VASP, 4 runs (97 to 102 atoms): 733 to 1,263 s each on 16 vCPUs (AMD EPYC).", "r²SCAN+rVV10 elastic constants in VASP, 6 runs (97 to 102 atoms): 1,063 to 1,943 s each on 16 vCPUs (AMD EPYC, Intel Xeon).", "HSE06 levels in VASP, 4 runs (97 to 102 atoms): 367 to 449 s each on 16 vCPUs (AMD EPYC, Intel Xeon).", "r²SCAN optical spectrum in VASP, 4 runs (97 to 102 atoms): 731 to 2,289 s each on 16 vCPUs (AMD EPYC, Intel Xeon)."]}